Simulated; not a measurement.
{"formula": "KBr", "space_group": "Fm-3m", "property": "the optical frequencies, with the atoms that move in each", "method": {"name": "lattice dynamics at Γ, starting from the crystal as relaxed in r²SCAN+D4", "program": "our DFT code", "run_in": "r²SCAN+D4", "as_run": ["Our DFT code calculated the vibrations at Γ from displacements in r²SCAN+D4, for the relaxed crystal."], "in_general": "The harmonic frequencies at the zone centre of the primitive cell are calculated in the ground state's own method and magnetic order, for a metal or an insulator. They leave out the longitudinal shift, anharmonicity and the rest of the zone, so they can't show that a crystal is stable. Against 15 or more crystals' measurements, r²SCAN's and HSE06's highest frequency was typically 2 or 3% off, more if soft. Our DFT code gives the force constants, or VASP the forces on displaced atoms, from which our own scripts take them. The scripts impose the crystal's symmetry and the acoustic sum rule, and find the modes."}, "notes": ["Our DFT code calculated the vibrations at Γ from displacements in r²SCAN+D4, for the relaxed crystal."], "structure": {"cell": {"a": 6.58}, "sites": [["K", "4a", 0, 0, 0], ["Br", "4b", 0.5, 0.5, 0.5]], "relaxed_in": "r²SCAN+D4", "starting_structure": "a measured one from the Crystallography Open Database"}, "values": {"lowest_optical_vibration_at_Γ_in_cm⁻¹": 119, "highest_vibration_at_Γ_without_the_longitudinal_shift_in_cm⁻¹": 119}, "notes_on_the_results": {"notes": ["Optical vibrations at Γ in cm⁻¹: 119 (×3). Its kinetic energy is 67% K and 33% Br. In a polar crystal these are the transverse frequencies.", "Each element's frequency in cm⁻¹, if one of its atoms moved in every primitive cell, all in step, with the other atoms held, as a root mean square over sites and directions: K 98 and Br 68. The root mean square of all the frequencies at Γ, with the three acoustic ones as zero, is 84 cm⁻¹."]}, "run_times": {"this_calculation": ["Our DFT code, r²SCAN+D4 finite-difference Γ-point phonons with their ground state (2 atoms, 5×5×5 k-mesh): 6 s on 4 vCPUs (Intel Xeon)."]}}